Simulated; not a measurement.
{"formula": "Hf2CoSb", "space_group": "P2_1/m", "property": "plasma frequency and Fermi velocity", "method": {"name": "r²SCAN", "program": "The DFT code and BoltzTraP2 26.3.1", "known_error": "In our tests on 28 metals, its plasma frequencies missed the measured ones by 13% in the median and were mostly too high, most of all in the magnets Fe and FeSn, at 1.7 and 2.6 times the measured."}, "notes": ["BoltzTraP2 interpolated the bands from 2804 irreducible k-points. The sums over the Fermi surface are at 300 K, without spin–orbit coupling. The plasma frequency is Drude's, unscreened. All electrons are taken to have one mean free path λ, which isn't calculated. Correlations that make electrons heavier are left out.", "These are the figures of the magnetic order that is given, and can change much with that order.", "The remaining notes are on the crystal's structure and ground state.", "r²SCAN puts the magnetic metals Cr, Fe and Co too low in energy beside many of their compounds, so one that has been made can seem unstable, most of all where that element is among its competing phases."], "caution": "The crystal's structure or ground state is in some doubt; see the notes after the results.", "structure": {"cell": {"a": 5.605, "b": 3.745, "c": 7.705, "beta": 107.06}, "sites": [["Hf", "2e", 0.1639, 0.25, 0.4023], ["Hf", "2e", 0.7621, 0.25, 0.9484], ["Co", "2e", 0.1133, 0.25, 0.7908], ["Sb", "2e", 0.6125, 0.25, 0.2896]], "relaxed_in": "r²SCAN", "starting_structure": "a calculated one from the Alexandria database"}, "values": {"plasma_frequency_eV": 2.44, "rms_fermi_velocity_1e5_m_per_s": 2.96, "resistivity_times_mean_free_path_1e-16_ohm_m2": 26.0, "lowest_plasma_frequency_eV": 2.1, "highest_plasma_frequency_eV": 2.61, "resistivity_times_mean_free_path_along_best_axis_1e-16_ohm_m2": 22.9, "resistivity_times_mean_free_path_along_worst_axis_1e-16_ohm_m2": 34.4}, "ground_state": {"method": "r²SCAN", "program": "dft", "energy_above_hull_meV_per_atom": 102, "magnetic_order": "antiferromagnetic"}, "notes_on_the_results": {"notes": ["The plasma frequency is 2.61 eV along b, 2.56 at 14° from [101] and 2.10 at 4° from [10−1], with a root mean square of 2.44. On their own k-mesh, these sums have 0.50 states per eV and atom at the Fermi level.", "The resistivity times λ is 22.9 × 10⁻¹⁶ Ω m² along b, 23.5 at 24° from [101] and 34.4 at 5° from [10−1], with a harmonic mean of 26.0.", "The remaining notes are on the crystal's structure and ground state.", "Only some starts reach its moments, and DFT often gives such a metal moments that the real one lacks, so this one's may not be real."]}, "run_times": {"this_property": ["r²SCAN single point with band energies, 13 runs (16 atoms, 300 k-points, spin-polarised): from 2.5 min (bands at 141 k-points) to 7.2 min (bands at 467 k-points) on 16 vCPUs, summing to 55 min.", "BoltzTraP2, band interpolation and Boltzmann transport, 4 runs (16 atoms, 14 bands): from 3 s (141 irreducible k-points) to 37 s (2,804 irreducible k-points) on 4 vCPUs, summing to 52 s.", "Together these used 15 vCPU-hours."]}}